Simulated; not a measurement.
{"formula": "VIr2Pt", "space_group": "P4/mmm", "property": "Mössbauer parameters", "of": {"nucleus": "193Ir"}, "method": {"name": "r²SCAN", "program": "dft", "known_error": "These runs use the DFT code's usual PAW data, as the ground state did."}, "notes": ["The hyperfine field rests on the calculated magnetic order, leaves out its orbital and dipolar parts, which can be as large, and isn't given as a value. It has hardly been tested at this nucleus, and may be several times off.", "Spin–orbit coupling is left out, which can move the gradients at and beside Ir and Pt. In our tests it moved some heavy elements' by next to nothing, and Bi's in Bi₂Se₃ by over half.", "The gradients are those of the magnetic state, whose order, uneven filling of the orbitals or slight distortion can give a site a gradient or an asymmetry that the structure's symmetry forbids.", "The remaining notes are on the crystal's structure and ground state.", "r²SCAN can give a metal moments that are too large, or that the real one lacks, and can choose the wrong order."], "values": {"sites": {"Ir": {"isomer_shift_mm_per_s": 0.42, "quadrupole_splitting_mm_per_s": 0.8, "Vzz_1e21_V_per_m2": 5.11, "asymmetry": 0.31, "Vzz_axis": "along c", "contact_hyperfine_field_T": null}}}, "structure": {"cell": {"a": 3.863, "c": 3.778}, "sites": [["V", "1a", 0, 0, 0], ["Ir", "2e", 0, 0.5, 0.5], ["Pt", "1c", 0.5, 0.5, 0]], "relaxed_in": "r²SCAN", "starting_structure": "a calculated one from the Alexandria database"}, "ground_state": {"method": "r²SCAN", "program": "dft", "energy_above_hull_meV_per_atom": 56, "magnetic_order": "ferromagnetic"}, "notes_on_the_results": {"notes": ["The parameters are for atoms at rest. Velocities are for the γ ray of 73 keV. The splitting has the sign of eQVzz, for the ground level's tabulated quadrupole moment Q of +751 mb (Stone, IAEA, INDC(NDS)-0833, 2021).", "At Ir the calculation gives a contact hyperfine field of −25.1 T, counted as positive along the crystal's net spin moment.", "By Löwdin's projections in the DFT code, Ir's d orbitals hold 7.93 electrons, and dxy + dx²−y² − (dxz + dyz)/2 − dz² is −0.04, with z along the axis of Vzz. These counts move charge from anions to cations, so they compare only between sites with like neighbours, and to about 0.03 electron. A positive imbalance makes Vzz more positive, but uneven p orbitals, which aren't counted, often outweigh it.", "The isomer shift is against Ir metal, from the density at the nucleus by a straight line that is fitted to the measured shifts of 7 sites. So few sites make the known error itself unsure, and five of them are complex ions, which we calculated in salts of our own choice."]}, "run_times": {"this_property": ["r²SCAN single point with electric field gradients (4 atoms, 17,640 k-points, spin-polarised): 4.6 min on 4 vCPUs (Intel Xeon).", "r²SCAN single point with electric field gradients on a coarser k-mesh as a check (4 atoms, 6,750 k-points, spin-polarised): 3.4 min on 4 vCPUs (Intel Xeon).", "r²SCAN single point (4 atoms, 3,456 k-points, spin-polarised): 2.0 min on 4 vCPUs (Intel Xeon).", "Together these used 40 vCPU-minutes."]}}